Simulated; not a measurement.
{"formula": "K2BeS2", "space_group": "Ibam", "property": "electric field gradients and quadrupole couplings", "method": {"name": "r²SCAN", "program": "dft", "known_error": "In our tests on 74 crystals, 83 quadrupole couplings of various elements lay typically 10% from the measured ones, and within 25% four times in five, though small ones can be far off."}, "notes": ["The gradients are for atoms at rest. Vzz is the tensor's principal value of largest size. A coupling is the size of eQVzz/h, for the isotope's tabulated quadrupole moment Q (Stone, IAEA, INDC(NDS)-0833, 2021).", "The remaining notes are on the crystal's structure and ground state.", "The gap in r²SCAN is typically 20 to 30% too narrow, by our tests."], "values": {"sites": {"K": {"Vzz_1e21_V_per_m2": -1.44, "asymmetry": 0.19, "Vzz_axis": "towards a neighbouring S", "isotope": "39K", "quadrupole_coupling_size_MHz": 2.09, "highest_NQR_line_MHz": 1.05}, "Be": {"Vzz_1e21_V_per_m2": -0.064, "asymmetry": 0.64, "isotope": "9Be", "quadrupole_coupling_size_MHz": 0.082, "highest_NQR_line_MHz": 0.044}, "S": {"Vzz_1e21_V_per_m2": -3.91, "asymmetry": 0.17, "isotope": "33S", "quadrupole_coupling_size_MHz": 6.55, "highest_NQR_line_MHz": 3.29}}}, "structure": {"cell": {"a": 6.559, "b": 12.436, "c": 5.769}, "sites": [["K", "8j", 0.1683, 0.3538, 0], ["Be", "4a", 0, 0, 0.25], ["S", "8j", 0.1701, 0.0943, 0]], "relaxed_in": "r²SCAN", "starting_structure": "a calculated one, made by putting other elements into a structure from the Materials Project or the Crystallography Open Database and relaxing it with the learned potential PET-OMat"}, "ground_state": {"method": "r²SCAN", "program": "dft", "energy_above_hull_meV_per_atom": 0, "magnetic_order": "none"}, "run_times": {"this_property": ["r²SCAN single point with electric field gradients (10 atoms, 160 k-points): 11 s on 4 vCPUs (Intel Xeon)."]}}